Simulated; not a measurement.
{"material": "amorphous Ca₀.₆Sr₀.₄O₁ on GaN", "family": "amorphous insulators on GaN and silicon carbide", "design": {"channel": "GaN", "host": "Ca", "guest": "Sr", "share": 0.4, "nitrogen": 0}, "what": "one periodic stack of amorphous Ca₀.₆Sr₀.₄O₁ and GaN(0001), with two interfaces", "formula": "Ca33Ga120Sr22H18N120O64", "method": "Quenched from the melt with the learned potential PET-MAD, and partly relaxed in r²SCAN with the channel's inner planes held. The barriers use this stack's line-up, HSE06 edges for the channel, and dielectric-dependent PBE0 edges for the vibrating glass. The channel is two mirrored halves, whose backs are capped with hydrogen and face each other across a gap.", "check_against_measurements": {"summary": "Barriers for holes were compared with 18 photoemission values from three groups, mostly of simple oxides on GaN. A change of insulator within one group's values was 0.63 eV off, against 1.03 eV for predicting no change, but among the metal oxides alone it was hardly better than predicting no change. Barriers for electrons failed the same check (1.6 eV off, no better than no change), and oxynitrides, the interface's own dipole and the other properties are unchecked.", "properties": {"barrier for holes": {"bar": "missed, with an error in a change of 0.63 eV, where 0.5 was allowed and predicting no change gives 1.03", "least_change_taken_as_resolved": "0.65 eV"}}, "failed": {"barrier for electrons": "an error in a change of 1.63 eV, against a bar of 0.50 and 1.60 for predicting no change"}}, "known_limit": "Against 12 measured cases on GaN and SiC, ten of this method's conduction edges were within about 0.8 eV, as often high as low. MgO's was about 3 eV too low, and that of an oxide of Al and Ti 1.5 eV too high. So a change in the barrier for electrons between insulators was no better than predicting none.", "caveats": ["By our own rule, a cell is partly crystallised if its cations' strongest Bragg peak is over half a perfect crystal's. Glassy ones have 0.15 to 0.4 of it, and some lie between.", "The hybrid's gaps of these glasses can miss those of real films by about 2 eV either way. Silica's is 9.9 eV against a measured 8.9 (Afanas'ev and Stesmans, 2000), and MgO's barriers on GaN are 2.3 eV for holes and 0.1 for electrons, against a measured 1.2 and 2.8 (Supardan and colleagues, 2019)."], "caution": "Some of these results are doubtful; see the notes after them.", "quench_ps": 13.8, "partly_crystallised": false, "strongest_bragg_peak_of_the_cations": 0.369, "barriers_ev": {"electrons": 0.93, "holes": 0.464}, "r2scan_gap_at_one_k_point_ev": 1.68, "largest_force_left_ev_angstrom": 0.064, "structure_from_learned_potential": {"lattice_angstrom": [[9.567, 5.524, 0.0], [-9.567, 5.524, 0.0], [0.0, 0.0, 51.272]], "sites_fractional": [["Ga", 0.9955, 0.4872, 0.5497], ["Ga", 0.1662, 0.8327, 0.5412], ["Ga", 0.9998, 0.0133, 0.549], ["Ga", 0.1839, 0.3389, 0.5502], ["Ga", 0.3295, 0.677, 0.5496], ["Ga", 0.3277, 0.1532, 0.5496], ["Ga", 0.5021, 0.5017, 0.5408], ["Ga", 0.6594, 0.8171, 0.5489], ["Ga", 0.5164, 0.0065, 0.5495], ["Ga", 0.6644, 0.343, 0.5495], ["Ga", 0.8531, 0.6715, 0.5491], ["Ga", 0.8345, 0.1669, 0.5397], ["N", 0.157, 0.6592, 0.5346], ["N", 0.3423, 0.9959, 0.5348], ["N", 0.1716, 0.1692, 0.5354], ["N", 0.3383, 0.5127, 0.5349], ["N", 0.502, 0.834, 0.5357], ["N", 0.4914, 0.3266, 0.535], ["N", 0.6786, 0.6625, 0.5343], ["N", 0.8238, 0.9918, 0.5347], ["N", 0.6713, 0.1786, 0.5344], ["N", 0.8365, 0.4989, 0.5355], ["N", 0.005, 0.8469, 0.5344], ["N", 0.0107, 0.3299, 0.5348], ["Ga", 0.1654, 0.664, 0.4963], ["Ga", 0.3361, 0.0012, 0.4964], ["Ga", 0.1676, 0.1673, 0.4975], ["Ga", 0.332, 0.5016, 0.4964], ["Ga", 0.5001, 0.8334, 0.4976], ["Ga", 0.4988, 0.3305, 0.4964], ["Ga", 0.67, 0.6678, 0.4961], ["Ga", 0.8322, 0.9967, 0.4962], ["Ga", 0.6651, 0.1682, 0.4961], ["Ga", 0.8337, 0.4997, 0.4975], ["Ga", 0.9989, 0.835, 0.4962], ["Ga", 0.0037, 0.3353, 0.4963], ["N", 0.0, 0.5, 0.4841], ["N", 0.1667, 0.8333, 0.4841], ["N", 0.0, 0.0, 0.4841], ["N", 0.1667, 0.3333, 0.4841], ["N", 0.3333, 0.6667, 0.4841], ["N", 0.3333, 0.1667, 0.4841], ["N", 0.5, 0.5, 0.4841], ["N", 0.6667, 0.8333, 0.4841], ["N", 0.5, 0.0, 0.4841], ["N", 0.6667, 0.3333, 0.4841], ["N", 0.8333, 0.6667, 0.4841], ["N", 0.8333, 0.1667, 0.4841], ["Ga", 0.0, 0.5, 0.4459], ["Ga", 0.1667, 0.8333, 0.4459], ["Ga", 0.0, 0.0, 0.4459], ["Ga", 0.1667, 0.3333, 0.4459], ["Ga", 0.3333, 0.6667, 0.4459], ["Ga", 0.3333, 0.1667, 0.4459], ["Ga", 0.5, 0.5, 0.4459], ["Ga", 0.6667, 0.8333, 0.4459], ["Ga", 0.5, 0.0, 0.4459], ["Ga", 0.6667, 0.3333, 0.4459], ["Ga", 0.8333, 0.6667, 0.4459], ["Ga", 0.8333, 0.1667, 0.4459], ["N", 0.1667, 0.6667, 0.4334], ["N", 0.3333, 1.0, 0.4334], ["N", 0.1667, 0.1667, 0.4334], ["N", 0.3333, 0.5, 0.4334], ["N", 0.5, 0.8333, 0.4334], ["N", 0.5, 0.3333, 0.4334], ["N", 0.6667, 0.6667, 0.4334], ["N", 0.8333, 1.0, 0.4334], ["N", 0.6667, 0.1667, 0.4334], ["N", 0.8333, 0.5, 0.4334], ["N", 0.0, 0.8333, 0.4334], ["N", 1.0, 0.3333, 0.4334], ["Ga", 0.1667, 0.6667, 0.3953], ["Ga", 0.3333, 1.0, 0.3953], ["Ga", 0.1667, 0.1667, 0.3953], ["Ga", 0.3333, 0.5, 0.3953], ["Ga", 0.5, 0.8333, 0.3953], ["Ga", 0.5, 0.3333, 0.3953], ["Ga", 0.6667, 0.6667, 0.3953], ["Ga", 0.8333, 1.0, 0.3953], ["Ga", 0.6667, 0.1667, 0.3953], ["Ga", 0.8333, 0.5, 0.3953], ["Ga", 0.0, 0.8333, 0.3953], ["Ga", 1.0, 0.3333, 0.3953], ["N", 0.0, 0.5, 0.3828], ["N", 0.1667, 0.8333, 0.3828], ["N", 0.0, 0.0, 0.3828], ["N", 0.1667, 0.3333, 0.3828], ["N", 0.3333, 0.6667, 0.3828], ["N", 0.3333, 0.1667, 0.3828], ["N", 0.5, 0.5, 0.3828], ["N", 0.6667, 0.8333, 0.3828], ["N", 0.5, 0.0, 0.3828], ["N", 0.6667, 0.3333, 0.3828], ["N", 0.8333, 0.6667, 0.3828], ["N", 0.8333, 0.1667, 0.3828], ["Ga", 0.0, 0.5, 0.3446], ["Ga", 0.1667, 0.8333, 0.3446], ["Ga", 0.0, 0.0, 0.3446], ["Ga", 0.1667, 0.3333, 0.3446], ["Ga", 0.3333, 0.6667, 0.3446], ["Ga", 0.3333, 0.1667, 0.3446], ["Ga", 0.5, 0.5, 0.3446], ["Ga", 0.6667, 0.8333, 0.3446], ["Ga", 0.5, 0.0, 0.3446], ["Ga", 0.6667, 0.3333, 0.3446], ["Ga", 0.8333, 0.6667, 0.3446], ["Ga", 0.8333, 0.1667, 0.3446], ["N", 0.1667, 0.6667, 0.3321], ["N", 0.3333, 1.0, 0.3321], ["N", 0.1667, 0.1667, 0.3321], ["N", 0.3333, 0.5, 0.3321], ["N", 0.5, 0.8333, 0.3321], ["N", 0.5, 0.3333, 0.3321], ["N", 0.6667, 0.6667, 0.3321], ["N", 0.8333, 1.0, 0.3321], ["N", 0.6667, 0.1667, 0.3321], ["N", 0.8333, 0.5, 0.3321], ["N", 0.0, 0.8333, 0.3321], ["N", 1.0, 0.3333, 0.3321], ["H", 0.3333, 1.0, 0.3122], ["H", 0.1667, 0.1667, 0.3122], ["H", 0.3333, 0.5, 0.3122], ["H", 0.5, 0.8333, 0.3122], ["H", 0.6667, 0.6667, 0.3122], ["H", 0.6667, 0.1667, 0.3122], ["H", 0.8333, 0.5, 0.3122], ["H", 0.0, 0.8333, 0.3122], ["H", 1.0, 0.3333, 0.3122], ["Ga", 0.9966, 0.4835, 0.998], ["Ga", 0.1443, 0.8132, 0.9988], ["Ga", 0.9962, 0.0038, 0.9979], ["Ga", 0.1856, 0.3349, 0.998], ["Ga", 0.327, 0.6749, 0.9984], ["Ga", 0.3333, 0.1664, 0.0051], ["Ga", 0.5067, 0.5217, 0.9998], ["Ga", 0.6546, 0.8099, 0.0], ["Ga", 0.5168, 0.0014, 0.9975], ["Ga", 0.6654, 0.3444, 0.9977], ["Ga", 0.8583, 0.6724, 0.0003], ["Ga", 0.8309, 0.167, 0.0058], ["N", 0.1551, 0.6572, 0.0128], ["N", 0.3335, 0.9931, 0.0074], ["N", 0.1654, 0.1631, 0.0129], ["N", 0.336, 0.5112, 0.0123], ["N", 0.4999, 0.8316, 0.0125], ["N", 0.4966, 0.3405, 0.0118], ["N", 0.6857, 0.665, 0.0141], ["N", 0.8219, 0.9916, 0.0112], ["N", 0.6672, 0.1772, 0.0127], ["N", 0.837, 0.4968, 0.012], ["N", 0.0048, 0.8477, 0.0141], ["N", 0.0094, 0.3243, 0.0129], ["Ga", 0.1652, 0.6648, 0.0504], ["Ga", 0.3329, 0.997, 0.0501], ["Ga", 0.1644, 0.1663, 0.051], ["Ga", 0.3334, 0.5017, 0.0502], ["Ga", 0.4997, 0.8324, 0.0503], ["Ga", 0.5017, 0.3364, 0.0507], ["Ga", 0.6696, 0.6665, 0.0513], ["Ga", 0.832, 0.9971, 0.0505], ["Ga", 0.6654, 0.1685, 0.0509], ["Ga", 0.8342, 0.4997, 0.0501], ["Ga", 0.0002, 0.8351, 0.0512], ["Ga", 0.0031, 0.3345, 0.0509], ["N", 0.0, 0.5, 0.0631], ["N", 0.1667, 0.8333, 0.0631], ["N", 0.0, 0.0, 0.0631], ["N", 0.1667, 0.3333, 0.0631], ["N", 0.3333, 0.6667, 0.0631], ["N", 0.3333, 0.1667, 0.0631], ["N", 0.5, 0.5, 0.0631], ["N", 0.6667, 0.8333, 0.0631], ["N", 0.5, 0.0, 0.0631], ["N", 0.6667, 0.3333, 0.0631], ["N", 0.8333, 0.6667, 0.0631], ["N", 0.8333, 0.1667, 0.0631], ["Ga", 0.0, 0.5, 0.1013], ["Ga", 0.1667, 0.8333, 0.1013], ["Ga", 0.0, 0.0, 0.1013], ["Ga", 0.1667, 0.3333, 0.1013], ["Ga", 0.3333, 0.6667, 0.1013], ["Ga", 0.3333, 0.1667, 0.1013], ["Ga", 0.5, 0.5, 0.1013], ["Ga", 0.6667, 0.8333, 0.1013], ["Ga", 0.5, 0.0, 0.1013], ["Ga", 0.6667, 0.3333, 0.1013], ["Ga", 0.8333, 0.6667, 0.1013], ["Ga", 0.8333, 0.1667, 0.1013], ["N", 0.1667, 0.6667, 0.1138], ["N", 0.3333, 1.0, 0.1138], ["N", 0.1667, 0.1667, 0.1138], ["N", 0.3333, 0.5, 0.1138], ["N", 0.5, 0.8333, 0.1138], ["N", 0.5, 0.3333, 0.1138], ["N", 0.6667, 0.6667, 0.1138], ["N", 0.8333, 1.0, 0.1138], ["N", 0.6667, 0.1667, 0.1138], ["N", 0.8333, 0.5, 0.1138], ["N", 0.0, 0.8333, 0.1138], ["N", 1.0, 0.3333, 0.1138], ["Ga", 0.1667, 0.6667, 0.152], ["Ga", 0.3333, 1.0, 0.152], ["Ga", 0.1667, 0.1667, 0.152], ["Ga", 0.3333, 0.5, 0.152], ["Ga", 0.5, 0.8333, 0.152], ["Ga", 0.5, 0.3333, 0.152], ["Ga", 0.6667, 0.6667, 0.152], ["Ga", 0.8333, 1.0, 0.152], ["Ga", 0.6667, 0.1667, 0.152], ["Ga", 0.8333, 0.5, 0.152], ["Ga", 0.0, 0.8333, 0.152], ["Ga", 1.0, 0.3333, 0.152], ["N", 0.0, 0.5, 0.1644], ["N", 0.1667, 0.8333, 0.1644], ["N", 0.0, 0.0, 0.1644], ["N", 0.1667, 0.3333, 0.1644], ["N", 0.3333, 0.6667, 0.1644], ["N", 0.3333, 0.1667, 0.1644], ["N", 0.5, 0.5, 0.1644], ["N", 0.6667, 0.8333, 0.1644], ["N", 0.5, 0.0, 0.1644], ["N", 0.6667, 0.3333, 0.1644], ["N", 0.8333, 0.6667, 0.1644], ["N", 0.8333, 0.1667, 0.1644], ["Ga", 0.0, 0.5, 0.2026], ["Ga", 0.1667, 0.8333, 0.2026], ["Ga", 0.0, 0.0, 0.2026], ["Ga", 0.1667, 0.3333, 0.2026], ["Ga", 0.3333, 0.6667, 0.2026], ["Ga", 0.3333, 0.1667, 0.2026], ["Ga", 0.5, 0.5, 0.2026], ["Ga", 0.6667, 0.8333, 0.2026], ["Ga", 0.5, 0.0, 0.2026], ["Ga", 0.6667, 0.3333, 0.2026], ["Ga", 0.8333, 0.6667, 0.2026], ["Ga", 0.8333, 0.1667, 0.2026], ["N", 0.1667, 0.6667, 0.2151], ["N", 0.3333, 1.0, 0.2151], ["N", 0.1667, 0.1667, 0.2151], ["N", 0.3333, 0.5, 0.2151], ["N", 0.5, 0.8333, 0.2151], ["N", 0.5, 0.3333, 0.2151], ["N", 0.6667, 0.6667, 0.2151], ["N", 0.8333, 1.0, 0.2151], ["N", 0.6667, 0.1667, 0.2151], ["N", 0.8333, 0.5, 0.2151], ["N", 0.0, 0.8333, 0.2151], ["N", 1.0, 0.3333, 0.2151], ["H", 0.3333, 1.0, 0.235], ["H", 0.1667, 0.1667, 0.235], ["H", 0.3333, 0.5, 0.235], ["H", 0.5, 0.8333, 0.235], ["H", 0.6667, 0.6667, 0.235], ["H", 0.6667, 0.1667, 0.235], ["H", 0.8333, 0.5, 0.235], ["H", 0.0, 0.8333, 0.235], ["H", 1.0, 0.3333, 0.235], ["O", 0.7548, 0.6024, 0.9167], ["Ca", 0.2888, 0.3958, 0.6612], ["Ca", 0.7571, 0.5868, 0.8328], ["Sr", 0.2986, 0.3784, 0.8824], ["Ca", 0.6229, 0.7205, 0.6605], ["O", 0.6367, 0.3757, 0.5836], ["O", 0.0702, 0.0023, 0.8002], ["O", 0.4165, 0.5791, 0.9143], ["Sr", 0.6394, 0.379, 0.8852], ["O", 0.3139, 0.4246, 0.7411], ["O", 0.6257, 0.7423, 0.5819], ["Ca", 0.1798, 0.5061, 0.6083], ["O", 0.2961, 0.7169, 0.9651], ["Sr", 0.9709, 0.3573, 0.8791], ["Ca", 0.2883, 0.7263, 0.6652], ["Ca", 0.183, 0.1698, 0.6083], ["Ca", 0.5058, 0.1694, 0.6068], ["Sr", 0.9589, 0.7221, 0.6602], ["O", 0.0817, 0.6206, 0.6343], ["Sr", 0.534, 0.1562, 0.9362], ["O", 0.942, 0.0263, 0.7368], ["O", 0.2207, 0.158, 0.8528], ["O", 0.6436, 0.3744, 0.9633], ["O", 0.4931, 0.79, 0.8594], ["O", 0.4041, 0.2609, 0.9138], ["Ca", 0.4295, 0.2996, 0.8297], ["O", 0.5258, 0.817, 0.688], ["O", 0.6023, 0.0264, 0.9657], ["O", 0.1946, 0.5194, 0.8581], ["O", 0.845, 0.8317, 0.6882], ["O", 0.7512, 0.2886, 0.6352], ["Sr", 0.6263, 0.3953, 0.6596], ["O", 0.9479, 0.6794, 0.8054], ["Ca", 0.7321, 0.3008, 0.7139], ["O", 0.8542, 0.478, 0.8556], ["O", 0.8389, 0.1753, 0.6925], ["O", 0.5164, 0.5096, 0.6889], ["Sr", 0.6167, 0.0164, 0.8785], ["Sr", 0.8759, 0.8726, 0.7718], ["Sr", 0.0655, 0.2708, 0.7207], ["Ca", 0.8585, 0.4886, 0.939], ["O", 0.0974, 0.9227, 0.9152], ["Sr", 0.8572, 0.1469, 0.938], ["Ca", 0.968, 0.7055, 0.887], ["Ca", 0.2911, 0.7198, 0.8824], ["O", 0.7484, 0.9556, 0.6368], ["Sr", 0.8505, 0.1759, 0.6062], ["O", 0.7363, 0.9207, 0.9155], ["O", 0.9979, 0.4368, 0.7477], ["Ca", 0.1739, 0.1555, 0.9336], ["O", 0.0815, 0.2721, 0.913], ["O", 0.5871, 0.0461, 0.5829], ["Sr", 0.508, 0.4794, 0.7705], ["Ca", 0.3028, 0.0407, 0.8814], ["O", 0.857, 0.5031, 0.6906], ["Sr", 0.8483, 0.8357, 0.6068], ["O", 0.1906, 0.1699, 0.6923], ["Ca", 0.1872, 0.8305, 0.6081], ["O", 0.3015, 0.0882, 0.5834], ["O", 0.937, 0.7024, 0.5818], ["O", 0.2258, 0.6554, 0.7986], ["Sr", 0.1871, 0.4863, 0.9394], ["Ca", 0.9627, 0.3898, 0.6627], ["Sr", 0.8431, 0.5087, 0.77], ["Ca", 0.1906, 0.4748, 0.7737], ["Ca", 0.9594, 0.0595, 0.6612], ["O", 0.7514, 0.2643, 0.9118], ["O", 0.0671, 0.2796, 0.6382], ["O", 0.9788, 0.7428, 0.7444], ["O", 0.851, 0.7715, 0.8592], ["O", 0.9945, 0.7182, 0.9707], ["O", 0.1632, 0.8112, 0.8593], ["Sr", 0.6223, 0.0549, 0.6651], ["Ca", 0.8455, 0.4988, 0.6067], ["O", 0.7214, 0.6095, 0.633], ["O", 0.1608, 0.8192, 0.69], ["O", 0.5322, 0.17, 0.8571], ["O", 0.1867, 0.5182, 0.6894], ["O", 0.0772, 0.6072, 0.9125], ["Sr", 0.2936, 0.0544, 0.665], ["Ca", 0.0513, 0.9328, 0.7138], ["O", 0.9828, 0.0238, 0.9629], ["O", 0.6373, 0.4131, 0.7382], ["O", 0.6349, 0.4042, 0.8027], ["O", 0.4013, 0.5978, 0.6347], ["Ca", 0.1864, 0.8028, 0.9362], ["O", 0.978, 0.0573, 0.5825], ["Ca", 0.7377, 0.6192, 0.7155], ["O", 0.0739, 0.9542, 0.6354], ["Ca", 0.7394, 0.9231, 0.7145], ["O", 0.2931, 0.7107, 0.5832], ["O", 0.5304, 0.4844, 0.8561], ["O", 0.2658, 0.341, 0.966], ["Ca", 0.4207, 0.308, 0.7136], ["O", 0.9063, 0.2159, 0.8377], ["Ca", 0.0603, 0.612, 0.7151], ["Ca", 0.5045, 0.4983, 0.6074], ["Sr", 0.5144, 0.8076, 0.9389], ["O", 0.9647, 0.4052, 0.9653], ["Sr", 0.5087, 0.8334, 0.609], ["Ca", 0.0731, 0.6114, 0.8335], ["Sr", 0.1508, 0.8268, 0.7831], ["O", 0.4013, 0.2919, 0.6336], ["O", 0.2559, 0.3745, 0.5836], ["O", 0.401, 0.9265, 0.9098], ["Ca", 0.5192, 0.4795, 0.9387], ["Ca", 0.4249, 0.6157, 0.7142], ["Ca", 0.3669, 0.612, 0.8293], ["Sr", 0.6374, 0.7116, 0.8824], ["Ca", 0.0502, 0.9182, 0.8403], ["O", 0.3867, 0.9379, 0.6355], ["Ca", 0.0991, 0.2081, 0.8221], ["Ca", 0.8793, 0.8396, 0.9335], ["O", 0.5641, 0.6651, 0.9718], ["Sr", 0.7248, 0.2634, 0.8268], ["O", 0.6415, 0.716, 0.7424], ["O", 0.9705, 0.4215, 0.5834], ["O", 0.5276, 0.199, 0.6907], ["O", 0.3059, 0.4047, 0.8048]]}, "structure_after_r2scan": {"lattice_angstrom": [[9.567, 5.524, 0.0], [-9.567, 5.524, 0.0], [0.0, 0.0, 51.272]], "sites_fractional": [["Ga", 0.992, 0.4868, 0.5497], ["Ga", 0.1655, 0.8325, 0.5419], ["Ga", 0.9966, 0.012, 0.5491], ["Ga", 0.1806, 0.3388, 0.5501], ["Ga", 0.326, 0.6757, 0.5497], ["Ga", 0.3242, 0.1529, 0.5496], ["Ga", 0.5009, 0.5016, 0.5417], ["Ga", 0.655, 0.8165, 0.5488], ["Ga", 0.5129, 0.0062, 0.5495], ["Ga", 0.6615, 0.3417, 0.5495], ["Ga", 0.8499, 0.6716, 0.5493], ["Ga", 0.8336, 0.1663, 0.5406], ["N", 0.1545, 0.6588, 0.5344], ["N", 0.3401, 0.9965, 0.5349], ["N", 0.1683, 0.1689, 0.5354], ["N", 0.3369, 0.512, 0.5351], ["N", 0.4984, 0.8337, 0.5356], ["N", 0.489, 0.3264, 0.5349], ["N", 0.6763, 0.663, 0.5344], ["N", 0.8211, 0.991, 0.5346], ["N", 0.6703, 0.1777, 0.5346], ["N", 0.8335, 0.4991, 0.5355], ["N", 0.0039, 0.8462, 0.5347], ["N", 0.0083, 0.3302, 0.5348], ["Ga", 0.165, 0.6641, 0.4965], ["Ga", 0.3357, 0.001, 0.4967], ["Ga", 0.1671, 0.1673, 0.4976], ["Ga", 0.3321, 0.5017, 0.4968], ["Ga", 0.4995, 0.8334, 0.4976], ["Ga", 0.4983, 0.3308, 0.4967], ["Ga", 0.6697, 0.6676, 0.4964], ["Ga", 0.8317, 0.9968, 0.4964], ["Ga", 0.6652, 0.1683, 0.4965], ["Ga", 0.8334, 0.4999, 0.4976], ["Ga", 0.999, 0.8351, 0.4966], ["Ga", 0.0033, 0.3351, 0.4966], ["N", 0.0, 0.5, 0.4841], ["N", 0.1667, 0.8333, 0.4841], ["N", 0.0, 0.0, 0.4841], ["N", 0.1667, 0.3333, 0.4841], ["N", 0.3333, 0.6667, 0.4841], ["N", 0.3333, 0.1667, 0.4841], ["N", 0.5, 0.5, 0.4841], ["N", 0.6667, 0.8333, 0.4841], ["N", 0.5, 0.0, 0.4841], ["N", 0.6667, 0.3333, 0.4841], ["N", 0.8333, 0.6667, 0.4841], ["N", 0.8333, 0.1667, 0.4841], ["Ga", 0.0, 0.5, 0.4459], ["Ga", 0.1667, 0.8333, 0.4459], ["Ga", 0.0, 0.0, 0.4459], ["Ga", 0.1667, 0.3333, 0.4459], ["Ga", 0.3333, 0.6667, 0.4459], ["Ga", 0.3333, 0.1667, 0.4459], ["Ga", 0.5, 0.5, 0.4459], ["Ga", 0.6667, 0.8333, 0.4459], ["Ga", 0.5, 0.0, 0.4459], ["Ga", 0.6667, 0.3333, 0.4459], ["Ga", 0.8333, 0.6667, 0.4459], ["Ga", 0.8333, 0.1667, 0.4459], ["N", 0.1667, 0.6667, 0.4334], ["N", 0.3333, 1.0, 0.4334], ["N", 0.1667, 0.1667, 0.4334], ["N", 0.3333, 0.5, 0.4334], ["N", 0.5, 0.8333, 0.4334], ["N", 0.5, 0.3333, 0.4334], ["N", 0.6667, 0.6667, 0.4334], ["N", 0.8333, 1.0, 0.4334], ["N", 0.6667, 0.1667, 0.4334], ["N", 0.8333, 0.5, 0.4334], ["N", 0.0, 0.8333, 0.4334], ["N", 1.0, 0.3333, 0.4334], ["Ga", 0.1667, 0.6667, 0.3953], ["Ga", 0.3333, 1.0, 0.3953], ["Ga", 0.1667, 0.1667, 0.3953], ["Ga", 0.3333, 0.5, 0.3953], ["Ga", 0.5, 0.8333, 0.3953], ["Ga", 0.5, 0.3333, 0.3953], ["Ga", 0.6667, 0.6667, 0.3953], ["Ga", 0.8333, 1.0, 0.3953], ["Ga", 0.6667, 0.1667, 0.3953], ["Ga", 0.8333, 0.5, 0.3953], ["Ga", 0.0, 0.8333, 0.3953], ["Ga", 1.0, 0.3333, 0.3953], ["N", 0.0, 0.5, 0.3828], ["N", 0.1667, 0.8333, 0.3828], ["N", 0.0, 0.0, 0.3828], ["N", 0.1667, 0.3333, 0.3828], ["N", 0.3333, 0.6667, 0.3828], ["N", 0.3333, 0.1667, 0.3828], ["N", 0.5, 0.5, 0.3828], ["N", 0.6667, 0.8333, 0.3828], ["N", 0.5, 0.0, 0.3828], ["N", 0.6667, 0.3333, 0.3828], ["N", 0.8333, 0.6667, 0.3828], ["N", 0.8333, 0.1667, 0.3828], ["Ga", 0.0, 0.5, 0.3446], ["Ga", 0.1667, 0.8333, 0.3446], ["Ga", 0.0, 0.0, 0.3446], ["Ga", 0.1667, 0.3333, 0.3446], ["Ga", 0.3333, 0.6667, 0.3446], ["Ga", 0.3333, 0.1667, 0.3446], ["Ga", 0.5, 0.5, 0.3446], ["Ga", 0.6667, 0.8333, 0.3446], ["Ga", 0.5, 0.0, 0.3446], ["Ga", 0.6667, 0.3333, 0.3446], ["Ga", 0.8333, 0.6667, 0.3446], ["Ga", 0.8333, 0.1667, 0.3446], ["N", 0.1667, 0.6667, 0.3321], ["N", 0.3333, 1.0, 0.3321], ["N", 0.1667, 0.1667, 0.3321], ["N", 0.3333, 0.5, 0.3321], ["N", 0.5, 0.8333, 0.3321], ["N", 0.5, 0.3333, 0.3321], ["N", 0.6667, 0.6667, 0.3321], ["N", 0.8333, 1.0, 0.3321], ["N", 0.6667, 0.1667, 0.3321], ["N", 0.8333, 0.5, 0.3321], ["N", 0.0, 0.8333, 0.3321], ["N", 1.0, 0.3333, 0.3321], ["H", 0.3333, 1.0, 0.3122], ["H", 0.1667, 0.1667, 0.3122], ["H", 0.3333, 0.5, 0.3122], ["H", 0.5, 0.8333, 0.3122], ["H", 0.6667, 0.6667, 0.3122], ["H", 0.6667, 0.1667, 0.3122], ["H", 0.8333, 0.5, 0.3122], ["H", 0.0, 0.8333, 0.3122], ["H", 1.0, 0.3333, 0.3122], ["Ga", 0.9913, 0.4819, 0.9979], ["Ga", 0.1409, 0.8103, 0.9986], ["Ga", 0.9916, 0.001, 0.9977], ["Ga", 0.1822, 0.333, 0.9981], ["Ga", 0.3225, 0.6719, 0.9982], ["Ga", 0.3308, 0.1666, 0.0047], ["Ga", 0.5057, 0.5214, 0.9999], ["Ga", 0.6523, 0.8105, 0.9996], ["Ga", 0.5141, 0.9997, 0.9974], ["Ga", 0.661, 0.3411, 0.9975], ["Ga", 0.855, 0.6715, 0.0004], ["Ga", 0.831, 0.17, 0.0043], ["N", 0.1517, 0.6554, 0.013], ["N", 0.3313, 0.993, 0.0072], ["N", 0.162, 0.161, 0.0128], ["N", 0.3341, 0.5093, 0.0121], ["N", 0.4964, 0.8294, 0.0123], ["N", 0.4943, 0.3402, 0.012], ["N", 0.6837, 0.6662, 0.014], ["N", 0.8195, 0.993, 0.011], ["N", 0.6651, 0.1754, 0.0125], ["N", 0.8324, 0.4951, 0.0121], ["N", 0.0025, 0.8461, 0.0141], ["N", 0.0087, 0.3255, 0.0129], ["Ga", 0.1646, 0.6644, 0.0503], ["Ga", 0.3325, 0.9968, 0.0498], ["Ga", 0.1638, 0.166, 0.0508], ["Ga", 0.3329, 0.5016, 0.05], ["Ga", 0.4991, 0.832, 0.0501], ["Ga", 0.5013, 0.3364, 0.0505], ["Ga", 0.6696, 0.6668, 0.0512], ["Ga", 0.8314, 0.9976, 0.0501], ["Ga", 0.6656, 0.1684, 0.0506], ["Ga", 0.8336, 0.4995, 0.05], ["Ga", 1.0, 0.8352, 0.051], ["Ga", 0.0028, 0.3342, 0.0507], ["N", 0.0, 0.5, 0.0631], ["N", 0.1667, 0.8333, 0.0631], ["N", 0.0, 0.0, 0.0631], ["N", 0.1667, 0.3333, 0.0631], ["N", 0.3333, 0.6667, 0.0631], ["N", 0.3333, 0.1667, 0.0631], ["N", 0.5, 0.5, 0.0631], ["N", 0.6667, 0.8333, 0.0631], ["N", 0.5, 0.0, 0.0631], ["N", 0.6667, 0.3333, 0.0631], ["N", 0.8333, 0.6667, 0.0631], ["N", 0.8333, 0.1667, 0.0631], ["Ga", 0.0, 0.5, 0.1013], ["Ga", 0.1667, 0.8333, 0.1013], ["Ga", 0.0, 0.0, 0.1013], ["Ga", 0.1667, 0.3333, 0.1013], ["Ga", 0.3333, 0.6667, 0.1013], ["Ga", 0.3333, 0.1667, 0.1013], ["Ga", 0.5, 0.5, 0.1013], ["Ga", 0.6667, 0.8333, 0.1013], ["Ga", 0.5, 0.0, 0.1013], ["Ga", 0.6667, 0.3333, 0.1013], ["Ga", 0.8333, 0.6667, 0.1013], ["Ga", 0.8333, 0.1667, 0.1013], ["N", 0.1667, 0.6667, 0.1138], ["N", 0.3333, 1.0, 0.1138], ["N", 0.1667, 0.1667, 0.1138], ["N", 0.3333, 0.5, 0.1138], ["N", 0.5, 0.8333, 0.1138], ["N", 0.5, 0.3333, 0.1138], ["N", 0.6667, 0.6667, 0.1138], ["N", 0.8333, 1.0, 0.1138], ["N", 0.6667, 0.1667, 0.1138], ["N", 0.8333, 0.5, 0.1138], ["N", 0.0, 0.8333, 0.1138], ["N", 1.0, 0.3333, 0.1138], ["Ga", 0.1667, 0.6667, 0.152], ["Ga", 0.3333, 1.0, 0.152], ["Ga", 0.1667, 0.1667, 0.152], ["Ga", 0.3333, 0.5, 0.152], ["Ga", 0.5, 0.8333, 0.152], ["Ga", 0.5, 0.3333, 0.152], ["Ga", 0.6667, 0.6667, 0.152], ["Ga", 0.8333, 1.0, 0.152], ["Ga", 0.6667, 0.1667, 0.152], ["Ga", 0.8333, 0.5, 0.152], ["Ga", 0.0, 0.8333, 0.152], ["Ga", 1.0, 0.3333, 0.152], ["N", 0.0, 0.5, 0.1644], ["N", 0.1667, 0.8333, 0.1644], ["N", 0.0, 0.0, 0.1644], ["N", 0.1667, 0.3333, 0.1644], ["N", 0.3333, 0.6667, 0.1644], ["N", 0.3333, 0.1667, 0.1644], ["N", 0.5, 0.5, 0.1644], ["N", 0.6667, 0.8333, 0.1644], ["N", 0.5, 0.0, 0.1644], ["N", 0.6667, 0.3333, 0.1644], ["N", 0.8333, 0.6667, 0.1644], ["N", 0.8333, 0.1667, 0.1644], ["Ga", 0.0, 0.5, 0.2026], ["Ga", 0.1667, 0.8333, 0.2026], ["Ga", 0.0, 0.0, 0.2026], ["Ga", 0.1667, 0.3333, 0.2026], ["Ga", 0.3333, 0.6667, 0.2026], ["Ga", 0.3333, 0.1667, 0.2026], ["Ga", 0.5, 0.5, 0.2026], ["Ga", 0.6667, 0.8333, 0.2026], ["Ga", 0.5, 0.0, 0.2026], ["Ga", 0.6667, 0.3333, 0.2026], ["Ga", 0.8333, 0.6667, 0.2026], ["Ga", 0.8333, 0.1667, 0.2026], ["N", 0.1667, 0.6667, 0.2151], ["N", 0.3333, 1.0, 0.2151], ["N", 0.1667, 0.1667, 0.2151], ["N", 0.3333, 0.5, 0.2151], ["N", 0.5, 0.8333, 0.2151], ["N", 0.5, 0.3333, 0.2151], ["N", 0.6667, 0.6667, 0.2151], ["N", 0.8333, 1.0, 0.2151], ["N", 0.6667, 0.1667, 0.2151], ["N", 0.8333, 0.5, 0.2151], ["N", 0.0, 0.8333, 0.2151], ["N", 1.0, 0.3333, 0.2151], ["H", 0.3333, 1.0, 0.235], ["H", 0.1667, 0.1667, 0.235], ["H", 0.3333, 0.5, 0.235], ["H", 0.5, 0.8333, 0.235], ["H", 0.6667, 0.6667, 0.235], ["H", 0.6667, 0.1667, 0.235], ["H", 0.8333, 0.5, 0.235], ["H", 0.0, 0.8333, 0.235], ["H", 1.0, 0.3333, 0.235], ["O", 0.7362, 0.5905, 0.9166], ["Ca", 0.2706, 0.3928, 0.6616], ["Ca", 0.734, 0.574, 0.8327], ["Sr", 0.2779, 0.3669, 0.8821], ["Ca", 0.6056, 0.7165, 0.6609], ["O", 0.6291, 0.3725, 0.5833], ["O", 0.0511, 0.9911, 0.7997], ["O", 0.3973, 0.5678, 0.9144], ["Sr", 0.6165, 0.3658, 0.8851], ["O", 0.2947, 0.4199, 0.7409], ["O", 0.6131, 0.7403, 0.5818], ["Ca", 0.1667, 0.5038, 0.6085], ["O", 0.2829, 0.7066, 0.965], ["Sr", 0.9493, 0.3428, 0.8784], ["Ca", 0.2704, 0.7229, 0.6655], ["Ca", 0.171, 0.1678, 0.6083], ["Ca", 0.4954, 0.1684, 0.6071], ["Sr", 0.9402, 0.7184, 0.6604], ["O", 0.0648, 0.6179, 0.6342], ["Sr", 0.5144, 0.1441, 0.9364], ["O", 0.9208, 0.0203, 0.7364], ["O", 0.199, 0.1465, 0.8527], ["O", 0.6299, 0.3627, 0.9633], ["O", 0.4687, 0.7756, 0.8595], ["O", 0.3845, 0.2496, 0.914], ["Ca", 0.4079, 0.2857, 0.8298], ["O", 0.5079, 0.8131, 0.6879], ["O", 0.5925, 0.0183, 0.9651], ["O", 0.1723, 0.5077, 0.8581], ["O", 0.8257, 0.8272, 0.6881], ["O", 0.7333, 0.2851, 0.635], ["Sr", 0.6092, 0.3928, 0.6597], ["O", 0.9244, 0.6667, 0.8056], ["Ca", 0.7145, 0.2982, 0.7137], ["O", 0.8319, 0.4663, 0.856], ["O", 0.8225, 0.1737, 0.6919], ["O", 0.4973, 0.5059, 0.6887], ["Sr", 0.5896, 0.003, 0.8783], ["Sr", 0.8544, 0.8655, 0.7713], ["Sr", 0.045, 0.2661, 0.7204], ["Ca", 0.8404, 0.4741, 0.9386], ["O", 0.0803, 0.9126, 0.915], ["Sr", 0.837, 0.1342, 0.9372], ["Ca", 0.9438, 0.688, 0.8865], ["Ca", 0.2674, 0.7071, 0.8822], ["O", 0.7323, 0.9535, 0.6366], ["Sr", 0.8363, 0.1733, 0.607], ["O", 0.7168, 0.9087, 0.9147], ["O", 0.9749, 0.4292, 0.747], ["Ca", 0.157, 0.1456, 0.9334], ["O", 0.0632, 0.2617, 0.913], ["O", 0.5761, 0.0441, 0.5832], ["Sr", 0.4855, 0.4705, 0.7707], ["Ca", 0.2769, 0.0268, 0.8815], ["O", 0.8376, 0.4993, 0.6903], ["Sr", 0.8345, 0.8344, 0.6072], ["O", 0.1688, 0.1668, 0.6912], ["Ca", 0.1709, 0.8286, 0.6088], ["O", 0.2915, 0.0875, 0.5833], ["O", 0.9258, 0.7024, 0.5824], ["O", 0.2024, 0.6442, 0.7986], ["Sr", 0.1695, 0.4748, 0.9391], ["Ca", 0.9457, 0.3872, 0.6628], ["Sr", 0.8203, 0.498, 0.77], ["Ca", 0.1676, 0.4655, 0.7736], ["Ca", 0.9446, 0.0589, 0.6616], ["O", 0.7298, 0.2508, 0.9116], ["O", 0.0515, 0.2783, 0.6379], ["O", 0.9524, 0.7333, 0.7439], ["O", 0.8288, 0.7569, 0.8592], ["O", 0.9889, 0.7118, 0.9711], ["O", 0.1394, 0.7983, 0.8596], ["Sr", 0.6048, 0.0516, 0.6653], ["Ca", 0.834, 0.497, 0.6067], ["O", 0.7051, 0.6078, 0.633], ["O", 0.1409, 0.815, 0.6899], ["O", 0.5095, 0.158, 0.8569], ["O", 0.1669, 0.5139, 0.6891], ["O", 0.0559, 0.5936, 0.9128], ["Sr", 0.2761, 0.0513, 0.6651], ["Ca", 0.0299, 0.9266, 0.7138], ["O", 0.9685, 0.0122, 0.9627], ["O", 0.6163, 0.4072, 0.7381], ["O", 0.6126, 0.391, 0.8027], ["O", 0.3851, 0.5956, 0.6349], ["Ca", 0.1673, 0.7907, 0.936], ["O", 0.9679, 0.0552, 0.5823], ["Ca", 0.7192, 0.6152, 0.7159], ["O", 0.0595, 0.9509, 0.6351], ["Ca", 0.7193, 0.9178, 0.7144], ["O", 0.283, 0.7082, 0.5829], ["O", 0.509, 0.4714, 0.8563], ["O", 0.2541, 0.3334, 0.9655], ["Ca", 0.4018, 0.3051, 0.7134], ["O", 0.8903, 0.212, 0.8363], ["Ca", 0.0391, 0.607, 0.7151], ["Ca", 0.488, 0.497, 0.6081], ["Sr", 0.4979, 0.7967, 0.9384], ["O", 0.9451, 0.3907, 0.9661], ["Sr", 0.4956, 0.8317, 0.6094], ["Ca", 0.0501, 0.5991, 0.8334], ["Sr", 0.1259, 0.8152, 0.7834], ["O", 0.3857, 0.289, 0.6335], ["O", 0.2462, 0.374, 0.5839], ["O", 0.3808, 0.914, 0.9098], ["Ca", 0.5015, 0.47, 0.9386], ["Ca", 0.4067, 0.6119, 0.7144], ["Ca", 0.3436, 0.6003, 0.8292], ["Sr", 0.6154, 0.6998, 0.8819], ["Ca", 0.0269, 0.9065, 0.8403], ["O", 0.3717, 0.9354, 0.6357], ["Ca", 0.0796, 0.198, 0.8213], ["Ca", 0.861, 0.8298, 0.9324], ["O", 0.5606, 0.6632, 0.9714], ["Sr", 0.7043, 0.2535, 0.8267], ["O", 0.6209, 0.7115, 0.7423], ["O", 0.9602, 0.4204, 0.5833], ["O", 0.5098, 0.1964, 0.6904], ["O", 0.2848, 0.396, 0.8045]]}, "definitions": "The barrier for holes is the channel's valence edge less the insulator's, and that for electrons is the insulator's conduction edge less the channel's. By our own rule, the glass's valence edge passes over one filled level for every 20 anions, which in oxides usually puts it 0.2 to 0.7 eV under the highest, and with nitrogen can put it further. Its conduction edge passes over up to as many empty levels that are spread over fewer than ten atoms.", "notes_on_the_results": {"caveats": ["Half or more of this design's stacks partly crystallised, so its mean barriers aren't those of a wholly amorphous insulator."]}, "run_times": ["r²SCAN and HSE06 on the channel's crystal (4 atoms): 11 s on 16 vCPUs (Intel Xeon).", "melt, quench and vibrations of the glass with PET-MAD, 6 runs (110 atoms): 2,472 to 2,746 s each on 4 vCPUs (AMD EPYC).", "r²SCAN relaxation of the glass in the DFT code, 6 runs (110 atoms): 122 to 479 s each on 16 vCPUs (AMD EPYC, Intel Xeon).", "levels of the glass in the DFT code, once with HSE06 and twice with dielectric-dependent PBE0, 6 runs (110 atoms): 373 to 615 s each on 16 vCPUs (AMD EPYC, Intel Xeon).", "melt and quench of the insulator on the channel with PET-MAD, 10 runs (287 atoms): 620 to 2,067 s each on 16 vCPUs (AMD EPYC, Intel Xeon).", "r²SCAN relaxation of the stack in the DFT code, 10 runs (377 atoms): 573 to 1,447 s each on 16 vCPUs (AMD EPYC, Intel Xeon)."]}